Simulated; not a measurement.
{"formula": "Sr6Au2S", "space_group": "Pnnm", "property": "orbital make-up of the electronic states", "method": {"name": "r²SCAN, with Löwdin's projections of the states", "program": "our DFT code", "known_error": "In our tests on 61 crystals, our DFT code and VASP agreed within 0.05 eV on a centre and 1 point on a share nine times in ten, but another choice of orbitals often changes a share by 10 to 60% of itself, and typically moves a centre by 0.1 eV, or by 0.3 for an early metal's d and 0.7 for a metal's p."}, "notes": ["Our DFT code projects the states on free atoms' orbitals, made orthogonal by Löwdin's method, and our own script averages over energy, so counts and shares are approximate.", "A shell's centre is the mean energy of the middle 80% of its filled states, over all its element's atoms, and its marks are the means around their 10% and 90% points. Its count includes its share of the bonds, so a formally empty shell has one too.", "Energies are from the Fermi level, and states are counted down to −12 eV, or −17 for S 3p. A shell may have gaps between its marks, so its centre is a mean and needn't be a level. Weight in a distant band can pull a mark far out, and the centre too.", "Densities of states are of both spins, and are converged to about 5%, except beside narrow peaks and in dips. Those at the Fermi level are averaged over about 0.1 eV, so beside a steep edge they take in its tail.", "The rest of the states lies in shells that aren't named, such as most elements' outer s, or in no orbital, as between the atoms. Most metals' empty p shells aren't projected on, so their neighbours' counts and shares take in part of that weight.", "The empty d shell of Sr is projected on for the shares, and not for the counts.", "The d shell of Sr is wide enough to take in part of the neighbours' states, so its weight at the Fermi level can be too high.", "These states are calculated without spin–orbit coupling, which would split Au 5d."], "structure": {"cell": {"a": 7.217, "b": 7.69, "c": 13.117}, "sites": [["Sr", "4g", 0.2339, 0.1707, 0], ["Sr", "8h", 0.2398, 0.6644, 0.1614], ["Au", "4e", 0, 0, 0.1763], ["S", "2c", 0, 0.5, 0]], "relaxed_in": "r²SCAN", "starting_structure": "a calculated one from the Alexandria database"}, "values": {"filled_shells": {"Au 5d": {"electrons_per_atom": 9.9, "centre_eV": -4.87, "lower_mark_eV": -5.0, "upper_mark_eV": -4.8}, "S 3p": {"electrons_per_atom": 5.5, "centre_eV": -4.0, "lower_mark_eV": -4.4, "upper_mark_eV": -3.3}}, "states_at_the_fermi_level_per_eV_per_atom": 0.5, "mean_states_per_eV_per_atom_in_ranges_from_the_fermi_level": {"−1.5 to 0 eV": 0.5, "−0.3 to 0 eV": 0.51, "0 to 0.3 eV": 0.65, "0 to 1.5 eV": 0.93}, "shares_at_the_fermi_level_percent": {"Sr 4d": 67, "S 3p": 1, "Au 5d": 1, "the rest": 31}, "states_at_the_fermi_level_per_eV_per_atom_of_its_element": {"Sr 4d": 0.51, "Au 5d": 0.016, "S 3p": 0.057}}, "ground_state": {"method": "r²SCAN", "program": "our DFT code", "energy_above_hull_meV_per_atom": 68, "magnetic_order": "none"}, "notes_on_the_results": {"notes": ["Within 1.5 eV of the Fermi level the density of states, per eV and atom and averaged over about 0.1 eV, is highest (1.32) at +0.75 eV. Within 1.5 eV of the Fermi level it is lowest (0.29) at −1.35 eV."]}, "run_times": {"this_property": ["Our DFT code, r²SCAN single point with density of states, 2 runs (18 atoms, 75 k-points, 405-point k-mesh for the density of states): 84 s to 1.7 min each on 16 vCPUs (Intel Xeon).", "Of these, the runs added for the analysis of the shells (methods run: r²SCAN) used 27 vCPU-minutes.", "Of these, the runs added for the analysis of the Fermi level (methods run: r²SCAN) used 22 vCPU-minutes.", "A calculation may also rest on runs that weren't added for it."]}}